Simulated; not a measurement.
{"formula": "Li3ClF2", "space_group": "Immm", "property": "refractive index and optical absorption", "method": {"name": "r²SCAN by independent particles, moved to HSE06's gap, without excitons, local fields, phonons or spin–orbit coupling", "program": "dft", "known_error": "In our tests on 54 crystals with direct gaps over 1.2 eV, it missed the refractive index measured below the gap by 3% on average, while Abbe numbers were about a quarter too high, and absorption near the edge was often only half the measured."}, "notes": ["The onsets rest on HSE06's gap, which is too narrow in such halides, and leave out excitons, which lower a real edge and so take back part of that error. In our tests on five, that gap lay from 1.5 eV under the measured edge of absorption to 0.3 above it.", "The remaining notes are on the crystal's structure and ground state.", "The gap of a halide in r²SCAN is typically 25 to 35% too narrow, by our tests."], "values": {"refractive_index_at_long_wavelengths": 1.55, "electronic_permittivity": 2.39, "refractive_index_at_589_nm": 1.56, "refractive_index_at_589_nm_by_polarisation": {"along a": 1.57, "along b": 1.56, "along c": 1.54}, "birefringence_at_long_wavelengths": 0.027, "birefringence_at_589_nm": 0.028, "abbe_number": 68, "onset_of_direct_absorption_at_1_per_μm_eV": 8.42, "onset_above_band_gap_eV": 0.27, "onset_of_direct_absorption_at_10_per_μm_eV": 9.11, "direct_absorption_at_589_nm_per_μm": 0, "efficiency_of_an_ideal_solar_cell_0.5_μm_thick_by_direct_absorption_percent": 0.0}, "structure": {"cell": {"a": 3.374, "b": 3.843, "c": 10.316}, "sites": [["Li", "2a", 0, 0, 0], ["Li", "4j", 0.5, 0, 0.2868], ["Cl", "2c", 0.5, 0.5, 0], ["F", "4i", 0, 0, 0.1901]], "relaxed_in": "r²SCAN", "starting_structure": "a calculated one from the Alexandria database"}, "ground_state": {"method": "r²SCAN", "program": "dft", "energy_above_hull_meV_per_atom": 29, "magnetic_order": "none"}, "notes_on_the_results": {"notes": ["Every transition is moved up by 0.68 eV, which makes the least direct gap 8.30 eV, as in HSE06. The band gap in HSE06 is 8.16 eV, and without phonons nothing is absorbed between the two.", "The transition across r²SCAN's least direct gap, at Γ, is allowed: its Kane energy 2|p|²/m is 1.42 eV, as a mean over polarisations (4.3 along a, 0.00 along b and 0.00 along c).", "Some polarisation reaches 1 per μm at 8.32 eV, and at 9.00 eV all of them do, a spread of 0.68 eV. By axis, it is first reached at 8.32 eV along a, 9.00 eV along b and 8.83 eV along c.", "Up to 15 eV, the mean ε₂, smoothed by 0.1 eV, has peaks of 2.8 at 9.8 eV, 3.6 at 10.7 eV and 4.4 at 12.6 eV."]}, "run_times": {"this_property": ["HSE06 single point with band energies (6 atoms, 72 k-points, bands at 2 k-points): 8 s on 16 vCPUs (Intel Xeon).", "r²SCAN single point with independent-particle optics (6 atoms, 240 k-points, 120-point k-mesh for the optics, 35 bands, k·p interpolation between the k-points): 19 s on 4 vCPUs (Intel Xeon).", "r²SCAN single point with independent-particle optics (6 atoms, 240 k-points, 1 k-point for the optics, 14 empty bands): 7 s on 4 vCPUs (Intel Xeon).", "Together these used 3.9 vCPU-minutes."]}}